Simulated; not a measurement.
{"formula": "Hf6CO", "space_group": "P-31c", "property": "dilute substitutional solute", "of": {"solute": "Ir"}, "method": {"name": "r²SCAN supercell, relaxed in a fixed cell and corrected for its strain", "program": "dft", "known_error": "In pure non-magnetic metals, plain r²SCAN missed 22 measured heats of solution by 0.13 eV on average and up to 0.5, 32 changes of volume by 0.6 Å³ and up to 3.8, with transition metals' the worst, and 18 bindings with a vacancy by 0.07 eV and up to 0.2, and all three heats at saturation were 0.3 to 0.7 eV too high; no compound was checked."}, "notes": ["One atom of Ir took the place of one of O or Hf or C in a supercell of 48 atoms that repeats every 9.7 Å, and the atoms were relaxed in the fixed cell. Each of three unlike sites was calculated.", "The values leave out spin–orbit coupling."], "caution": "Some of these results are doubtful; see the notes after them.", "structure": {"cell": {"a": 5.595, "c": 10.437}, "sites": [["Hf", "12i", 0.0093, 0.3307, 0.1236], ["C", "2b", 0, 0, 0], ["O", "2c", "1/3", "2/3", 0.25]], "relaxed_in": "r²SCAN", "starting_structure": "a calculated one from the Alexandria database"}, "values": {"replaces": "O", "heat_of_solution_from_its_element_eV": 0.55, "chemical_potential_of_the_replaced_atom_for_that_heat_from_its_element_eV": -5.67, "heat_of_solution_at_saturation_eV": 2.86, "change_of_volume_Å3_per_solute_atom": 18.8}, "ground_state": {"method": "r²SCAN", "program": "dft", "energy_above_hull_meV_per_atom": 43, "magnetic_order": "none"}, "notes_on_the_results": {"notes": ["Its heat of solution on O is 0.55 eV, counted from fcc Ir (space group Fm-3m). By these energies the host lies above a mixture of other phases, and so can't grow in equilibrium. The conditions that those would set stand in for its growth, with a chemical potential, counted from the element at 0 K, of −5.67 eV for O. The heat would be 0.60 eV on Hf and 0.87 eV on C. At saturation the heat on O is 2.86 eV, with chemical potentials, counted from the elements at 0 K, of −2.31 eV for Ir and −5.67 eV for O, in equilibrium with solid HfO₂ from the Materials Project, solid Hf₆O (structure by analogy) and solid Hf₂Ir from OQMD. That heat depends on how stable solid Hf₆O and solid Hf₂Ir really are, for which only a predicted structure was used. The higher the heat at saturation, the less dissolves. The host lies 43 meV per atom above its competing phases of other formulas, and is taken as level with them for the chemical potentials, which is a convention: setting them by the host and some of those phases could move a heat by many times that much.", "With the Ir on O, relaxing moves the nearest atoms: 6 Hf by 0.27 Å outwards. The Ir stays on the site, and as nearest neighbours has 6 Hf at 2.54 Å. By the cell's stress and the host's bulk modulus, each atom of Ir would swell the crystal by 18.8 Å³, or 106% of a mean atom's volume. For the fixed cell's strain, 0.14 eV has been taken off its energy there. For a large misfit, larger cells changed the heats by up to 0.2 eV in our three tests, and may change them by more. The Ir has next to no moment.", "On Hf the Ir would change the volume by −6.8 Å³, ends 0.63 Å off the site, and has 1 C at 2.13 Å. On C it would change the volume by +15.7 Å³, and has 6 Hf at 2.48 to 2.58 Å.", "No site between the atoms was calculated. Each cell was relaxed again after the Ir had been pushed 0.3 Å off its place, so that no symmetry could hold it. That lowered the cell's energy by 0.08 eV for the lone Ir on C, and the results above are for that form. A lower form may still have been missed. Zero-point motion and the entropy of vibrations are left out."]}, "run_times": {"this_property": ["Choice of a supercell: 2 s on 16 vCPUs (Intel Xeon).", "r²SCAN single point, 11 runs: from 53 s (48 atoms, 18 k-points, spin-polarised) to 6.9 min (48 atoms, 180 k-points) on 16 vCPUs, summing to 28 min.", "r²SCAN relaxation in a fixed cell, 10 runs (48 atoms, 18 k-points): from 32 s (4 steps) to 4.2 min (6 steps) on 16 vCPUs, summing to 19 min.", "Together these used 13 vCPU-hours.", "Its runs, timed or not, include those on the perfect crystal, but not any shared ones behind its elements' energies and its competing phases."]}}